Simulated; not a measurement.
{"formula": "SnS", "space_group": "Pnma", "property": "relaxed structure and ground state", "method": {"name": "r²SCAN+rVV10", "program": "dft", "spin_orbit_shift_from": {"band gap": "r²SCAN+rVV10+SOC", "formation energy": "r²SCAN+rVV10+SOC"}, "in_general": "The crystal is relaxed with density functional theory in a plane-wave PAW code, using r²SCAN+rVV10, with spin. That is r²SCAN, a meta-GGA functional, with the nonlocal rVV10 term for dispersion forces. DFT starts from a learned potential's guess (PET-MAD or PET-OMat) where that lies near the starting structure, and from the starting structure too where the guess goes far. A few collinear magnetic orders are tried wherever a moment survives, and the relaxation keeps the starting symmetry unless such an order lowers it. All this is at 0 K, for perfectly ordered crystals, without zero-point energy, spin–orbit coupling or a Hubbard U."}, "structure": {"cell": {"a": 11.177, "b": 3.956, "c": 4.444}, "sites": [["Sn", "4c", 0.1186, 0.25, 0.1289], ["S", "4c", 0.3501, 0.25, 0.0154]], "relaxed_in": "r²SCAN+rVV10", "starting_structure": "a measured one from the Crystallography Open Database", "before_relaxation": {"space_group": "Pnma", "cell": {"a": 11.2, "b": 3.987, "c": 4.334}, "sites": [["Sn", "4c", 0.1194, 0.25, 0.1198], ["S", "4c", 0.3508, 0.25, 0.0207]]}}, "values": {"volume_Å3_per_atom": 24.56, "density_g_per_cm3": 5.1, "formation_energy_eV_per_atom": -0.522, "cohesive_energy_eV_per_atom": 3.79, "band_gap_eV": 0.98, "least_direct_gap_eV": 1.26, "formation_energy_with_spin_orbit_eV_per_atom": -0.512, "band_gap_with_spin_orbit_eV": 0.96, "magnetic_order": "none"}, "measured": ["Measured at an unlisted temperature: a = 11.200 Å, b = 3.987 Å and c = 4.334 Å (Zeitschrift für Kristallographie 148, 295, 1978; COD 8104281). The relaxed volume is 1.5% larger. In the measured cell, the relaxed fractional coordinates put every atom within 0.04 Å of its measured place."], "notes_on_the_results": {"notes": ["Relaxed SnS: space group Pnma, 8 atoms in the primitive cell, 24.56 Å³ per atom, 5.10 g/cm³", "Neighbours: Sn has 3 S at 2.64 Å [SnS₃ trigonal pyramid]. S has 3 Sn at 2.64 Å. The shortest Sn–Sn distance is 3.50 Å.", "The strongest bonds, judged by their lengths, form layers, and the shortest contact between those is Sn–S at 3.39 Å.", "Formation energy: −0.522 eV per atom, from grey Sn (space group Fd-3m) and orthorhombic S₈ (space group Fddd).", "Magnetism: no moments survive from a start with parallel spins.", "Band gap (r²SCAN+rVV10): 0.98 eV, indirect, from a point near k = (0, 0, 0.46) to a point near k = (0, 0.32, 0). The least direct gap is 1.26 eV, at a point near k = (0, 0.31, 0). Here k is in the reciprocal axes of the conventional cell.", "Band gap in r²SCAN+rVV10, with spin–orbit coupling: 0.96 eV, against 0.98 eV without it. With it the least direct gap is 1.24 eV.", "In r²SCAN+rVV10 the coupling raises the formation energy by 0.010 eV per atom, to −0.512."]}, "run_times": {"this_calculation": ["r²SCAN+rVV10 single point, 2 runs (8 atoms): 8 s (32 k-points) and 23 s (50 k-points, spin-polarised) on 4 vCPUs.", "r²SCAN+rVV10 relaxation (8 atoms, 50 k-points, 11 steps): 76 s on 4 vCPUs (AMD EPYC).", "r²SCAN+rVV10 relaxation (8 atoms, 210 k-points, 8 steps): 49 s on 16 vCPUs (AMD EPYC).", "r²SCAN+rVV10 single point with band energies, 4 runs (8 atoms, 50 k-points): from 6 s (bands at 25 k-points) to 12 s (bands at 91 k-points) on 4 vCPUs, summing to 35 s.", "r²SCAN+rVV10+SOC single point with band energies (8 atoms, 32 k-points, bands at 16 k-points): 16 s on 16 vCPUs (AMD EPYC).", "Together these used 27 vCPU-minutes."]}}